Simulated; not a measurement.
{"formula": "ScMo2Al", "space_group": "F-43m", "property": "Bader charges", "method": {"name": "r²SCAN, with Bader's analysis of the density", "program": "our DFT code", "known_error": "In our tests on over 100 crystals, our DFT code's and VASP's mean charges of an element differed by 0.01 e in the median, and by about 0.3 e at most, in perchlorates, where our DFT code's match a calculation with all the electrons."}, "notes": ["Sites are numbered by element in the order of the structure's list, and are given only where an element's atoms differ by 0.05 e or more.", "A Bader charge is not an oxidation state: in a salt it's usually smaller, and in an alloy it also counts how the atoms share the space.", "Our own script averages the atoms' charges, and gives any maximum of the density on a bond between two like atoms of a non-metal or metalloid to those atoms.", "Electrons between the atoms, as in an electride, count as an atom's unless the density has a maximum there."], "caution": "The crystal's structure or ground state is in some doubt; see the notes after the results.", "values": {"mean_charges_e": {"Sc": 1.41, "Mo": -0.75, "Al": 0.09}, "charges_of_unlike_sites_e": {"Mo1": -0.88, "Mo2": -0.62}, "mean_basin_volumes_Å3": {"Sc": 10.2, "Mo": 20.7, "Al": 14.4}}, "structure": {"cell": {"a": 6.414}, "sites": [["Sc", "4a", 0, 0, 0], ["Mo", "4b", 0.5, 0.5, 0.5], ["Mo", "4c", 0.25, 0.25, 0.25], ["Al", "4d", 0.75, 0.75, 0.75]], "relaxed_in": "r²SCAN", "starting_structure": "a calculated one from the Open Quantum Materials Database"}, "ground_state": {"method": "r²SCAN", "program": "our DFT code", "energy_above_hull_meV_per_atom": 70, "magnetic_order": "none"}, "notes_on_the_results": {"notes": ["The remaining notes are on the crystal's structure and ground state.", "The ground state's bands, in r²SCAN, touch or overlap only slightly, and that functional can close a real gap."]}, "run_times": {"this_property": ["Our DFT code, r²SCAN single point with Bader charges (4 atoms, 15×15×15 k-mesh): 25 s on 4 vCPUs (Intel Xeon)."]}}